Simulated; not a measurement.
{"formula": "BaSrEuBiO6", "space_group": "P-1", "property": "orbital make-up of the electronic states", "method": {"name": "r²SCAN, with Löwdin's projections of the states", "program": "our DFT code", "known_error": "In our tests on 61 crystals, our DFT code and VASP agreed within 0.05 eV on a centre and 1 point on a share nine times in ten, but another choice of orbitals often changes a share by 10 to 60% of itself, and typically moves a centre by 0.1 eV, or by 0.3 for an early metal's d and 0.7 for a metal's p."}, "notes": ["Our DFT code projects the states on free atoms' orbitals, made orthogonal by Löwdin's method, and our own script averages over energy, so counts and shares are approximate.", "A shell's centre is the mean energy of the middle 80% of its filled states, over all its element's atoms, and its marks are the means around their 10% and 90% points. Its count includes its share of the bonds, so a formally empty shell has one too.", "What a shell has below the lowest energy that is counted, as in the 2s bands of N, O and F, is left out, so its count can be short.", "Energies are from the valence-band top, and states are counted down to −12 eV, or −17 for Ba 5p and Bi 6s. A shell may have gaps between its marks, so its centre is a mean and needn't be a level. Weight in a distant band can pull a mark far out, and the centre too.", "The shares of the highest filled and the lowest empty state are means over any states that are degenerate with them. Those within 0.3 eV can differ, since a flatter band nearby can outweigh that state.", "The rest of the states lies in shells that aren't named, such as most elements' outer s, or in no orbital, as between the atoms. Most metals' empty p shells aren't projected on, so their neighbours' counts and shares take in part of that weight.", "The empty d shells of Ba and Sr are projected on for the shares, and not for the counts.", "The d shells of Ba, Sr and Eu are wide enough to take in part of the neighbours' states, so their weight in the filled states can be too high.", "These states are calculated without spin–orbit coupling, which would split Ba 5p, Bi 6p and Eu 4f.", "The remaining notes are on the crystal's structure and ground state.", "r²SCAN puts Eu's filled 4f levels too high, which narrows the gap of a compound of divalent Eu or closes it, and its volume can be 5% too small. It also binds trivalent Eu too weakly, by about 0.6 eV for each Eu atom beyond its usual error, in our test against measurement.", "Beside the open 4f shell of trivalent Ce, Eu or Yb, the gap in r²SCAN usually opens at the 4f levels, and was 4 to 8 times too narrow in our tests on five oxides.", "r²SCAN can choose the wrong magnetic order, or give one to a crystal that really has none."], "caution": "The crystal's structure or ground state is in some doubt; see the notes after the results.", "values": {"filled_shells": {"Ba 5p": {"electrons_per_atom": 5.9, "centre_eV": -11.05, "lower_mark_eV": -11.1, "upper_mark_eV": -10.1}, "Eu 5d": {"electrons_per_atom": 1.3, "centre_eV": -2.79, "lower_mark_eV": -5.8, "upper_mark_eV": -1.7}, "Eu 4f": {"electrons_per_atom": 6.2, "centre_eV": -0.98, "lower_mark_eV": -2.0, "upper_mark_eV": -0.3}, "Bi 6s": {"electrons_per_atom": 1.0, "centre_eV": -8.83, "lower_mark_eV": -9.9, "upper_mark_eV": -8.7}, "Bi 6p": {"electrons_per_atom": 1.1, "centre_eV": -4.21, "lower_mark_eV": -4.6, "upper_mark_eV": -3.6}, "O 2p": {"electrons_per_atom": 5.1, "centre_eV": -2.11, "lower_mark_eV": -4.3, "upper_mark_eV": -1.1}}, "shares_within_0.3_eV_of_the_valence_band_top_percent": {"Eu 4f": 69, "O 2p": 27, "the rest": 2}, "shares_within_0.3_eV_of_the_conduction_band_bottom_percent": {"Eu 4f": 84, "O 2p": 13, "Bi 6s": 1, "the rest": 2}, "shares_of_the_highest_filled_state_percent": {"Eu 4f": 54, "O 2p": 43, "the rest": 2}, "shares_of_the_lowest_empty_state_percent": {"Eu 4f": 85, "O 2p": 10, "Bi 6s": 1, "the rest": 2}, "other_spins_edge_below_the_valence_band_top_eV": 0.9, "other_spins_edge_above_the_conduction_band_bottom_eV": 1.4, "top_and_bottom_have_opposite_spins": false}, "structure": {"cell": {"a": 6.065, "b": 6.079, "c": 8.562, "alpha": 90.18, "beta": 90.37, "gamma": 89.91}, "sites": [["Ba", "2i", 0.0058, 0.5247, 0.7495], ["Sr", "2i", 0.4912, 0.0334, 0.7514], ["Eu", "1a", 0, 0, 0], ["Eu", "1h", 0.5, 0.5, 0.5], ["Bi", "1b", 0, 0, 0.5], ["Bi", "1e", 0.5, 0.5, 0], ["O", "2i", 0.0882, 0.0047, 0.2611], ["O", "2i", 0.2106, 0.2695, 0.5393], ["O", "2i", 0.2274, 0.2911, 0.9686], ["O", "2i", 0.272, 0.7931, 0.5481], ["O", "2i", 0.302, 0.7795, 0.9508], ["O", "2i", 0.4323, 0.5417, 0.2394]], "relaxed_in": "r²SCAN", "starting_structure": "a calculated one from the Materials Project"}, "ground_state": {"method": "r²SCAN", "program": "our DFT code", "energy_above_hull_meV_per_atom": 12, "magnetic_order": "ferromagnetic"}, "notes_on_the_results": {"notes": ["The highest energy at which Ba 5p holds most of the states is −10.88 eV, and the next band begins 1.80 eV above that.", "The remaining notes are on the crystal's structure and ground state.", "Its Eu has a moment of about 6 μB, which marks it as trivalent, or nearly so. The real trivalent ion has no moment in its ground state, since its orbital moment, which is left out here, cancels its spin. r²SCAN also puts its one empty majority-spin 4f level at or just above the Fermi level, which closes any real gap or makes it far too narrow."]}, "run_times": {"this_property": ["Our DFT code, r²SCAN single point with density of states, 2 runs (20 atoms, 100 k-points, 567-point k-mesh for the density of states, spin-polarised): 18 to 19 min each on 16 vCPUs (Intel Xeon).", "Of these, the runs added for the analysis of the shells (methods run: r²SCAN) used 4.7 vCPU-hours.", "Of these, the runs added for the analysis of the band edges (methods run: r²SCAN) used 5.1 vCPU-hours.", "A calculation may also rest on runs that weren't added for it."]}}